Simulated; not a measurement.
{"formula": "C18H15ISn", "space_group": "P-1", "property": "orbital make-up of the electronic states", "method": {"name": "r²SCAN+rVV10, with Löwdin's projections of the states", "program": "our DFT code", "known_error": "In our tests on 61 crystals, our DFT code and VASP agreed within 0.05 eV on a centre and 1 point on a share nine times in ten, but another choice of orbitals often changes a share by 10 to 60% of itself, and typically moves a centre by 0.1 eV, or by 0.3 for an early metal's d and 0.7 for a metal's p."}, "notes": ["Our DFT code projects the states on free atoms' orbitals, made orthogonal by Löwdin's method, and our own script averages over energy, so counts and shares are approximate.", "A shell's centre is the mean energy of the middle 80% of its filled states, over all its element's atoms, and its marks are the means around their 10% and 90% points. Its count includes its share of the bonds, so a formally empty shell has one too.", "The shares of the highest filled and the lowest empty state are means over any states that are degenerate with them. Those within 0.3 eV can differ, since a flatter band nearby can outweigh that state.", "The rest of the states lies in shells that aren't named, such as most elements' outer s, or in no orbital, as between the atoms.", "These states are calculated without spin–orbit coupling, which would split I 5p and Sn 5p.", "The remaining notes are on the crystal's structure and ground state.", "In a crystal of molecules, the gap in r²SCAN+rVV10 was typically 35 to 45% narrower than by G₀W₀ in our tests."], "values": {"filled_shells": {"Sn 5s": {"electrons_per_atom": 1.1, "centre_eV": -6.7, "lower_mark_eV": -11.6, "upper_mark_eV": -3.3}, "Sn 5p": {"electrons_per_atom": 1.9, "centre_eV": null, "lower_mark_eV": null, "upper_mark_eV": -1.0}, "C 2p": {"electrons_per_atom": 3.2, "centre_eV": null, "lower_mark_eV": null, "upper_mark_eV": -0.4}, "H 1s": {"electrons_per_atom": 0.7, "centre_eV": -5.01, "lower_mark_eV": -9.1, "upper_mark_eV": -2.2}, "I 5p": {"electrons_per_atom": 5.3, "centre_eV": -0.73, "lower_mark_eV": -2.3, "upper_mark_eV": -0.1}}, "shares_within_0.3_eV_of_the_valence_band_top_percent": {"C 2p": 72, "I 5p": 26, "H 1s": 1, "Sn 5p": 1, "the rest": 1}, "shares_within_0.3_eV_of_the_conduction_band_bottom_percent": {"C 2p": 51, "Sn 5p": 23, "I 5p": 12, "Sn 5s": 4, "H 1s": 1, "the rest": 8}, "shares_of_the_highest_filled_state_percent": {"C 2p": 76, "I 5p": 21, "H 1s": 1, "the rest": 2}, "shares_of_the_lowest_empty_state_percent": {"C 2p": 51, "Sn 5p": 24, "I 5p": 12, "Sn 5s": 4, "H 1s": 1, "the rest": 9}}, "structure": {"cell": {"a": 9.409, "b": 9.397, "c": 9.882, "alpha": 76.53, "beta": 82.04, "gamma": 71.77}, "sites": [["Sn", "2i", 0.1635, 0.3854, 0.2695], ["C", "2i", 0.0177, 0.2749, 0.7744], ["C", "2i", 0.0308, 0.6919, 0.6958], ["C", "2i", 0.0399, 0.1176, 0.8023], ["C", "2i", 0.062, 0.7713, 0.5624], ["C", "2i", 0.0788, 0.9418, 0.1433], ["C", "2i", 0.1309, 0.6589, 0.7986], ["C", "2i", 0.1246, 0.626, 0.2007], ["C", "2i", 0.1939, 0.8132, 0.5309], ["C", "2i", 0.2195, 0.8442, 0.1144], ["C", "2i", 0.2624, 0.7017, 0.767], ["C", "2i", 0.243, 0.6867, 0.1441], ["C", "2i", 0.2949, 0.7768, 0.6327], ["C", "2i", 0.2878, 0.3088, 0.4509], ["C", "2i", 0.3271, 0.1554, 0.5187], ["C", "2i", 0.3304, 0.4141, 0.5034], ["C", "2i", 0.412, 0.3663, 0.6213], ["C", "2i", 0.4082, 0.1078, 0.6367], ["C", "2i", 0.4512, 0.2131, 0.6874], ["H", "2i", -0.0144, 0.7988, 0.4811], ["H", "2i", 0.1119, 0.3194, 0.7323], ["H", "2i", 0.1082, 0.599, 0.9035], ["H", "2i", 0.0609, 0.0644, 0.1208], ["H", "2i", 0.1502, 0.0411, 0.7823], ["H", "2i", 0.2182, 0.8717, 0.4258], ["H", "2i", 0.3406, 0.6746, 0.8468], ["H", "2i", 0.3104, 0.8916, 0.0675], ["H", "2i", 0.2951, 0.0717, 0.4797], ["H", "2i", 0.3004, 0.5341, 0.4529], ["H", "2i", 0.3539, 0.6118, 0.1219], ["H", "2i", 0.3998, 0.8052, 0.607], ["H", "2i", 0.4389, -0.0113, 0.6896], ["H", "2i", 0.4445, 0.4488, 0.661], ["H", "2i", 0.516, 0.1749, 0.7783], ["I", "2i", 0.3455, 0.2505, 0.0636]], "relaxed_in": "r²SCAN+rVV10", "starting_structure": "a measured one from the Crystallography Open Database"}, "ground_state": {"method": "r²SCAN+rVV10", "program": "our DFT code", "energy_above_hull_meV_per_atom": 195, "magnetic_order": "none"}, "notes_on_the_results": {"notes": ["Part of Sn 5p lies far down, among the s bands, which pull its lower mark down to −11.3 eV, and can pull its centre too, which comes out at −2.97 eV, so neither is given as a value.", "Part of C 2p lies far down, among the s bands, which pull its lower mark down to −10.6 eV, and can pull its centre too, which comes out at −4.19 eV, so neither is given as a value.", "Energies are from the valence-band top, and states are counted down to −12 eV, or −17 for Sn 5s, Sn 5p, C 2p and I 5p. A shell may have gaps between its marks, so its centre is a mean and needn't be a level. Weight in a distant band can pull a mark far out, and the centre too.", "The remaining notes are on the crystal's structure and ground state.", "Its volume ends 7% smaller than in the measured structure from which it began. The calculation leaves out thermal and zero-point expansion."]}, "run_times": {"this_property": ["Our DFT code, r²SCAN+rVV10 single point with density of states (70 atoms, 3×3×3 k-mesh, 294-point k-mesh for the density of states): 8.8 min on 16 vCPUs (Intel Xeon)."]}}